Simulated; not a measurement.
{"formula": "CsNiIrF6", "space_group": "Imma", "property": "magnetic ground state among collinear orders", "method": {"name": "r²SCAN+U (U = 2.4 eV on Ni)", "program": "dft", "known_error": "On oxides and halides with a U in our tests, it told rightly whether a magnet has a net moment or is an antiferromagnet in 158 of 184, missed measured ordered moments by 0.3 μB on average, and gave an order to 10 of 11 that really have none. Its competing phases and elements may have used any of our builds. Put on one zero, their energies agreed within 0.13 meV per atom in nine of ten, but about one magnetic run in fifty ended in another state."}, "notes": ["The moments are spins alone, and a site's is that within a sphere whose radius is about 0.4 of its atom's shortest bond.", "The values with spin–orbit coupling rest on a further run, with no atom moved and the spins started along c. All the others leave it out.", "In our tests on five chlorides and bromides, the gap in r²SCAN with a U was up to 1.5 eV too narrow. We have tested no fluoride, whose gap may be several eV too narrow.", "With spin–orbit coupling a gap in r²SCAN+U is usually too narrow, so it needn't be nearer the real one than the gap without."], "caution": "Some of these results are doubtful; see the notes after them.", "values": {"magnetic_order": "antiferromagnetic", "kind_of_order_is_decided_in_this_method": true, "net_moment_μB_per_formula_unit": 0.0, "site_moments_μB": {"Ni": [1.73, -1.73]}, "with_spin_orbit": {"sizes_of_spin_moments_μB": {"Ni": 1.73}}, "without_it_on_the_same_k_points": {"sizes_of_spin_moments_μB": {"Ni": 1.73}}, "list_of_orders": [{"order": "the ground state's order (spins opposed in all of the Ni–Ni pairs at 3.71 Å, all at 6.37 Å and none at 7.25 Å)", "energy_meV_per_magnetic_atom": -9.5}, {"order": "spins opposed in all of the Ni–Ni pairs at 3.71 Å, half at 6.37 Å and all at 7.25 Å", "energy_meV_per_magnetic_atom": -8.8}, {"order": "spins opposed in all of the Ni–Ni pairs at 3.71 Å, none at 6.37 Å and none at 7.25 Å", "energy_meV_per_magnetic_atom": -8.2}, {"order": "spins opposed in half of the Ni–Ni pairs at 3.71 Å, half at 6.37 Å and none at 7.25 Å", "energy_meV_per_magnetic_atom": -4.7}, {"order": "parallel spins", "energy_meV_per_magnetic_atom": 0}]}, "structure": {"cell": {"a": 7.422, "b": 7.249, "c": 10.466}, "sites": [["Cs", "4e", 0, 0.25, 0.6069], ["Ni", "4c", 0.25, 0.25, 0.25], ["Ir", "4a", 0, 0, 0], ["F", "4e", 0, 0.25, 0.3119], ["F", "4e", 0, 0.25, 0.9152], ["F", "16j", 0.2035, 0.049, 0.1213]], "relaxed_in": "r²SCAN+U (U = 2.4 eV on Ni)", "starting_structure": "a guess, made by putting other elements into a known structure and scaling its cell"}, "ground_state": {"method": "r²SCAN+U", "program": "dft", "energy_above_hull_meV_per_atom": 27}, "notes_on_the_results": {"notes": ["By their coarse meshes of k-points, the list's energies can be several meV off.", "Spins are opposed in all of the Ni–Ni pairs at 3.71 Å. The spins form alternating (101) layers, 3.0 Å apart. The pairs that F bridges at over 140° are Ni–F–Ni at 3.71 Å (141°), all opposed.", "This is the lowest state found from ten collinear starts. The list's distances and energies, per Ni, are from rougher runs with fewer k-points, on the structure relaxed from parallel spins. With the full k-points, and relaxed only where that promised a gain, this state lies 9.5 meV per Ni below parallel spins. Relaxing this order promised next to no gain, so its structure is the one to which the parallel start relaxed. The list leaves out further states, from −4.1 up."]}}